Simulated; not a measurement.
{"formula": "SrLa3", "space_group": "P4/mmm", "property": "magnetic ground state among collinear orders", "method": {"name": "r²SCAN", "program": "dft", "known_error": "On metals with no moment on V to Ni or in an f shell in our tests, it told rightly whether a magnet has a net moment or is an antiferromagnet in 4 of 7, gave moments to 7 of 18 that have no magnetic order, and made weak magnets' moments several times too large. Its competing phases and elements may have used any of our builds. Put on one zero, their energies agreed within 0.13 meV per atom in nine of ten, but about one magnetic run in fifty ended in another state."}, "notes": ["The moments are spins alone, and a site's is that within a sphere whose radius is about 0.4 of its atom's shortest bond.", "A label such as La2 counts that element's sites, in the structure's order."], "caution": "Some of these results are doubtful; see the notes after them.", "structure": {"cell": {"a": 3.815, "c": 11.29}, "sites": [["Sr", "1a", 0, 0, 0], ["La", "1b", 0, 0, 0.5], ["La", "2h", 0.5, 0.5, 0.2796]], "relaxed_in": "r²SCAN", "starting_structure": "a calculated one from the Alexandria database"}, "values": {"magnetic_order": "antiferromagnetic", "kind_of_order_is_decided_in_this_method": true, "net_moment_μB_per_formula_unit": 0.0, "site_moments_μB": {"La2": [0.05, -0.05]}}, "ground_state": {"method": "r²SCAN", "program": "dft", "energy_above_hull_meV_per_atom": 71}, "notes_on_the_results": {"notes": ["By their coarse meshes of k-points, the list's energies can be several meV off.", "Spins are opposed in half of the La2–La2 pairs at 3.82 Å and in all at 4.98 Å. The spins form (101) layers 1.6 to 2.0 Å apart, two up and two down. DFT often gives a metal weak moments that the real one lacks, so this one's may not be real.", "This is the lowest state found from seven collinear starts. The list's distances and energies, per magnetic atom, are from rougher runs with fewer k-points, on the structure relaxed from parallel spins. With the two compared states relaxed and with the full k-points, this state lies 7.3 meV per magnetic atom below the state without moments. The atoms that count as magnetic here are 2/3 of the La."]}}